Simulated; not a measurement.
{"material": "amorphous In₅₈Si₂₅Mg₁₇ oxide", "nominal_atomic_percent": {"In": 22.83, "Mg": 6.69, "O": 60.63, "Si": 9.84}, "how_its_cells_were_made": "The learned potential PET-MAD-S 1.6 cooled 6 melts of about 101 atoms (starting temperature 3500 to 4200 K) at 78 to 92 K/ps, with its pressure corrected to DFT's, to 45% of their starting temperature, and then to 300 K in a few ps. VASP, in r²SCAN+rVV10 without spin, then relaxed each glass's atoms and volume at 0 K. Springs kept the hot anions from pairing. So fast a quench leaves more disorder than a real glass has, and the composition may really crystallise or unmix.", "cell": "Number 1 of 6. One cell's values scatter about the glass's.", "atoms_in_the_cell": {"In": 22, "Mg": 7, "O": 60, "Si": 10}, "structure": {"method": "A learned potential's quench, last relaxed in r²SCAN+rVV10 by our DFT code.", "cubic_cell_side_angstrom": 10.774, "positions_angstrom": {"In": [[10.34, 2.02, 10.16], [8.94, 4.81, 9.76], [5.4, 0.58, 5.36], [0.74, 8.37, 3.41], [5.78, 3.57, 7.61], [3.18, 1.49, 10.08], [2.17, 9.04, 6.78], [7.99, 7.87, 2.43], [5.1, 9.14, 8.4], [10.41, 0.54, 2.52], [9.82, 7.73, 6.47], [0.02, 9.9, 9.58], [7.15, 2.14, 3.09], [7.9, 10.34, 10.58], [6.74, 2.6, 10.63], [0.68, 4.98, 4.66], [7.9, 0.45, 7.43], [3.57, 3.04, 4.36], [5.3, 10.3, 1.74], [4.43, 8.4, 4.18], [2.76, 8.78, 0.73], [3.66, 4.64, 10.04]], "Mg": [[9.73, 3.56, 2.05], [0.57, 6.87, 9.32], [2.5, 0.12, 3.73], [1.31, 3.84, 7.62], [6.69, 7.94, 6.06], [5.64, 7.41, 0.53], [8.99, 3.33, 7.19]], "O": [[9.41, 6.58, 8.31], [9.57, 4.54, 5.54], [9.75, 0.13, 0.62], [10.42, 5.2, 2.7], [9.45, 1.62, 6.31], [4.81, 5.57, 0.63], [8.25, 6.84, 5.47], [9.43, 9.61, 3.61], [10.37, 3.63, 8.62], [4.51, 10.42, 3.66], [6.77, 0.98, 1.18], [2.19, 5.23, 6.35], [6.96, 7.85, 8.01], [2.06, 5.56, 8.83], [8.89, 3.22, 0.35], [3.27, 10.57, 7.87], [6.48, 3.71, 1.63], [4.85, 2.85, 9.68], [6.87, 8.98, 1.05], [8.92, 8.69, 9.68], [2.86, 1.77, 2.72], [4.75, 4.95, 3.23], [1.56, 6.94, 1.96], [5.33, 6.75, 5.11], [2.71, 2.45, 8.07], [5.39, 2.19, 3.98], [4.35, 8.27, 2.06], [7.07, 4.8, 4.35], [7.45, 4.7, 6.87], [4.42, 5.16, 8.12], [9.27, 0.57, 8.96], [9.91, 7.62, 1.93], [2.67, 3.32, 0.55], [7.54, 3.29, 8.87], [3.41, 7.49, 7.33], [0.51, 2.44, 1.58], [0.35, 7.08, 4.98], [1.42, 9.95, 2.29], [2.04, 4.05, 3.25], [7.56, 6.39, 10.16], [0.6, 0.78, 4.38], [7.02, 8.73, 4.07], [6.54, 10.6, 8.99], [4.39, 8.19, 10.04], [7.4, 0.47, 4.52], [0.43, 8.58, 7.74], [1.23, 0.86, 9.84], [6.65, 6.38, 2.08], [4.76, 4.19, 5.7], [2.44, 9.04, 4.75], [5.31, 9.38, 6.24], [9.13, 2.15, 3.14], [0.91, 3.01, 5.81], [3.78, 10.69, 0.42], [1.22, 8.42, 10.25], [8.47, 9.49, 6.16], [6.33, 1.71, 6.85], [10.63, 5.77, 0.08], [3.33, 1.32, 5.68], [1.09, 0.62, 6.85]], "Si": [[2.0, 2.93, 2.01], [5.71, 5.1, 1.89], [0.09, 6.33, 1.58], [3.09, 5.93, 7.51], [2.63, 1.12, 7.15], [8.14, 9.84, 4.57], [0.2, 1.53, 5.75], [8.13, 7.42, 9.04], [5.49, 5.2, 4.67], [8.13, 5.24, 5.53]]}}, "density": {"method": "The volume that VASP's r²SCAN+rVV10 gave after the learned potential's quench.", "known_error": "It was 4% from the measured density (root mean square) in 45 oxide glasses and dense films.", "g_per_cm3": 5.23}, "thermal_conductivity": {"method": "Calculated by the harmonic theory of Allen and Feldman, in r²SCAN+rVV10 without spin, by our plane-wave PAW DFT code. That relaxed the cell's atoms again at its volume, to 0.003 eV/Å, and found its force constants by perturbation theory, at 500 eV and Γ. They were interpolated to 4×4×4 wavevectors, with the long-ranged forces of the Born charges. A mode's diffusivity sums its couplings to the others by the heat flux, and we gave that sum's delta function a Gaussian's standard deviation of 1.2 meV, which is four spacings of the lower half of the modes. The modes have Bose–Einstein statistics, and the structure is frozen at every temperature. Anharmonicity, the long free paths of sound waves, any electrons' heat and a film's interfaces are left out.", "known_error": "It usually reads low, and it failed its check on films. For about 55 bulk oxide glasses at room temperature, it gave a median 0.8 of the measured value, and 0.65 to 1.1 for eight in ten. About a quarter of those were measured as diffusivities, which we multiplied by our own heat capacities. For 19 oxide and nitride films the median was 0.8 too, but that range was 0.5 to 1.6, and it predicted the changes between one laboratory's films no better than assuming none. In–Zn and In–Ga–Zn oxides read 0.45 to 0.75, and no oxide of Hf or Zr could be checked. Other temperatures are nearly unchecked, and the cold values can be much lower still, as Si₃N₄'s was at 100 K.", "at_300_k_w_per_m_k": 0.678, "along_x_y_and_z_at_300_k_w_per_m_k": [0.684, 0.691, 0.661], "by_temperature_w_per_m_k": {"100 K": 0.381, "150 K": 0.502, "200 K": 0.584, "250 K": 0.639, "300 K": 0.678, "400 K": 0.728, "500 K": 0.756, "600 K": 0.773}}, "dielectric_response": {"method": "Perturbation theory in r²SCAN+rVV10 by our DFT code, on a shifted 2×2×2 mesh, with the ions' part from the harmonic modes at Γ. One soft mode can dominate that part in a cell.", "known_error": "These weren't themselves checked against measurements. In 356 oxide cells both constants were a median 2% above those of a method in VASP, whose static constant erred by about 25% against measured oxides. That one was 1.6 to 1.8 times too high for five of nine films with much La or Zr, and only 0.4 to 0.6 of the four highest measured constants, those of Nb₂O₅, SrTa₂O₆, LaLuO₃ and a bismuth borate.", "electronic_dielectric_constant": 3.56, "static_dielectric_constant": 11.3, "mean_born_charges_e": {"In": 3.2, "Mg": 2.05, "O": -1.95, "Si": 3.2}}, "run_times": ["r²SCAN+rVV10 relaxation, perturbation theory with a field and Allen–Feldman sums in our DFT code (99 atoms): 547 s on 16 vCPUs (AMD EPYC)."]}